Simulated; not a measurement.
{"formula": "CaMg2(PO4)2", "space_group": "P-3", "property": "lattice thermal conductivity", "of": {"temperature_K": 300}, "method": {"name": "the phonons' Boltzmann equation with three-phonon, four-phonon and isotope scattering, and wave-like tunnelling between branches, on forces from r²SCAN", "program": "The DFT code, and phono3py 4.13, with our own scripts for the force constants, the four-phonon rates and the isotopes' scattering", "known_error": "In our test of r²SCAN near 300 K on 44 crystals that are bonded in three dimensions, it lay typically 13% above single crystals' measured values and 50% above polycrystals', and one in ten was off by a factor of 2. Our first tests had four-phonon rates from the quartic constants alone. With this record's method, on r²SCAN's or r²SCAN+rVV10's forces from the DFT code, 68 crystals' conductivities near 300 K lay a median of 12% above their measured values, and missed them by a factor of 1.3 on average. Most of those have no molecular ion."}, "notes": ["The crystal is taken as perfectly ordered, and any mixing of its elements on one kind of site, as in a solid solution, would usually lower the conductivity, and greatly if their masses differ widely.", "The conductivity is a mean over directions, for the perfect lattice as it is at 0 K, whether or not that survives to this temperature.", "The force constants were fitted to the forces in 108 randomly displaced supercells, with Born charges found by perturbation theory with r²SCAN.", "The strongest bonds set the cubic forces' share, which says little of a loosely held atom.", "The carriers' medians are weighted by the heat that each mode carries, and that of the free path needn't be the product of the other two. These medians follow whichever modes still carry the heat, so more scattering can raise them.", "Branches are counted from the lowest at each wavevector.", "The phonons' mesh has 567 wavevectors, and a listed mode's share of the heat is that of all its equivalent wavevectors together. The modes nearest Γ also stand for the longer waves that the mesh misses, so their shares, and those of the lowest frequencies, depend on the mesh.", "Tunnelling between branches is in the conductivity, and is left out of the shares of the heat and of the medians.", "An element's sites are numbered in the order in which the structure lists them.", "Wavevectors q are in the reciprocal axes of the conventional cell.", "The remaining notes are on the crystal's structure and ground state.", "The gap in r²SCAN is typically 20 to 30% too narrow, by our tests."], "values": {"conductivity_W_per_m_K": 3.4, "conductivity_by_axis_W_per_m_K": {"a": 3.5, "b": 3.5, "c": 3.2}, "isotopically_pure_conductivity_W_per_m_K": 3.4, "conductivity_in_100_nm_grains_W_per_m_K": 2.8, "conductivity_by_axis_within_one_100_nm_grain_W_per_m_K": {"a": 3.0, "b": 3.0, "c": 2.6}, "frequency_below_which_heat_is_carried_in_100_nm_grains_cm-1": {"50%": 93, "90%": 248}, "percent_of_heat_by_the_lowest_three_branches_in_100_nm_grains": 56, "lattice_thermal_diffusivity_mm2_per_s": 1.7, "isochoric_heat_capacity_MJ_per_m3_K": 2.04, "heat_carriers": {"median_free_path_nm": 9.4, "median_speed_km_per_s": 3.0, "median_lifetime_ps": 3.3, "percent_of_heat_capacity_that_carries_half_the_heat": 1.9}, "frequency_below_which_heat_is_carried_cm-1": {"50%": 75, "90%": 227}, "percent_of_heat_by_frequency_cm-1": {"0 to 50": 26, "50 to 100": 36, "100 to 150": 18, "150 to 200": 8, "200 to 250": 4, "250 to 300": 2, "300 to 350": 1, "over 350": 5}, "percent_of_heat_by_branch": {"1": 18, "2": 28, "3": 17, "4": 5, "5": 4, "6": 3, "7 to 39": 24}, "modes_that_carry_the_most_heat": [{"branch": 2, "at": "q = (1/9, 0, 0)", "equivalent_wavevectors": 6, "frequency_cm-1": 32, "speed_km_per_s": 3.9, "lifetime_ps": 31, "percent_of_heat": 7.5}, {"branch": 3, "at": "q = (0, 0, 1/7)", "equivalent_wavevectors": 2, "frequency_cm-1": 43, "speed_km_per_s": 6.8, "lifetime_ps": 22, "percent_of_heat": 4.1}, {"branch": 3, "at": "q = (1/9, 0, 0)", "equivalent_wavevectors": 6, "frequency_cm-1": 59, "speed_km_per_s": 6.3, "lifetime_ps": 5.1, "percent_of_heat": 3.2}, {"branch": 1, "at": "q = (1/9, 0, 0)", "equivalent_wavevectors": 6, "frequency_cm-1": 28, "speed_km_per_s": 3.6, "lifetime_ps": 14, "percent_of_heat": 3.0}, {"branch": 2, "at": "q = (0, 1/9, 1/7)", "equivalent_wavevectors": 6, "frequency_cm-1": 42, "speed_km_per_s": 4.0, "lifetime_ps": 14, "percent_of_heat": 2.8}, {"branch": 3, "at": "q = (0, 1/9, 1/7)", "equivalent_wavevectors": 6, "frequency_cm-1": 69, "speed_km_per_s": 6.1, "lifetime_ps": 4.9, "percent_of_heat": 2.3}, {"branch": 3, "at": "q = (1/9, 0, 1/7)", "equivalent_wavevectors": 6, "frequency_cm-1": 73, "speed_km_per_s": 6.3, "lifetime_ps": 3.8, "percent_of_heat": 1.9}, {"branch": 1, "at": "q = (0, 1/9, 1/7)", "equivalent_wavevectors": 6, "frequency_cm-1": 37, "speed_km_per_s": 3.4, "lifetime_ps": 12, "percent_of_heat": 1.7}], "heat_capacity_weighted_anharmonic_linewidth_percent_of_frequency": 2.3, "cubic_forces_at_classical_thermal_displacements_percent_of_harmonic": 14, "four_phonon_percent_of_heat_carrying_phonons_scattering": 11, "tunnelling_percent_of_conductivity": 10}, "structure": {"cell": {"a": 5.152, "c": 7.576}, "sites": [["Ca", "1a", 0, 0, 0], ["Mg", "2d", "1/3", "2/3", 0.2958], ["P", "2d", "1/3", "2/3", 0.7439], ["O", "2d", "1/3", "2/3", 0.5448], ["O", "6g", 0.0411, 0.3946, 0.8137]], "relaxed_in": "r²SCAN", "starting_structure": "a calculated one, made by putting other elements into a structure from the Materials Project or the Crystallography Open Database and relaxing it with the learned potential PET-OMat"}, "ground_state": {"method": "r²SCAN", "program": "dft", "energy_above_hull_meV_per_atom": 26, "magnetic_order": "none"}, "notes_on_the_results": {"notes": ["The isotopes' scattering is by Tamura's formula, with each atom's density of modes from our own sum over 25,641 wavevectors, in place of phono3py's widths.", "The four-phonon rates are our own sum of the golden rule. Beside the quartic constants, their amplitude has the cubic ones in second order, which cancel much of the quartic term where stiff bonds swing.", "Resonances, which the three-phonon rates already count, are subtracted from the four-phonon ones, and a rate that then falls below zero is set to zero.", "The conductivity would be 12% higher without four-phonon scattering, and unchanged in the relaxation-time approximation.", "Our own correction for the longest sound waves, which phono3py's mesh samples poorly, gives 11% of the conductivity.", "The grains' walls are taken to scatter every phonon. The conductivity in grains includes 0.35 W/(m K) of tunnelling, which was calculated again with the walls' scattering added to the modes' widths. The values by axis within one grain include tunnelling.", "Tunnelling isn't calculated again for the mean values without four-phonon scattering and with one isotope of each element, but is held at 0.35 W/(m K).", "By the fitted force constants, the lowest optical mode at Γ is 90 cm⁻¹, with 90% of its kinetic energy on O (50% on O1 and 40% on O2); and the lowest mode of the waves that double the cell, at A, is 48 cm⁻¹, moving the atoms mostly perpendicular to c, with 48% of its kinetic energy on O (47% on O2), 21% on Mg, 17% on P and 14% on Ca. A mode can be low because its atoms are heavy, so these shares needn't show which atom is held most loosely.", "A separate calculation of its harmonic spectrum, by frozen waves, found no imaginary mode at its own wavevectors."]}, "run_times": {"this_property": ["Drawing of randomly displaced supercells: 2 s on 4 vCPUs (AMD EPYC).", "r²SCAN single point, 66 runs: from 9 s (39 atoms, 6 k-points) to 23 s (52 atoms, 6 k-points) on 4 vCPUs (AMD EPYC), summing to 18 min.", "r²SCAN single point, 46 runs: from 6 s (65 atoms, 6 k-points) to 11 s (52 atoms, 2×2×2 k-mesh) on 16 vCPUs (AMD EPYC), summing to 6.5 min.", "r²SCAN DFPT permittivity and Born charges with their ground state (13 atoms, 75 k-points, further k-points of its own for the field's response): 11 s on 4 vCPUs (AMD EPYC 9R45).", "phono3py and our own script, phonon Boltzmann transport with three-phonon scattering and randomly sampled four-phonon processes, after a fit of force constants to given forces (13 atoms, 567 three-phonon q-points): 9.6 min on 16 vCPUs (Intel Xeon).", "Together these used 5.5 vCPU-hours."]}}